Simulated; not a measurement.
{"step": "SiBrCl* → SiBr* + Cl*", "face": "Mo₃Si(110)", "about": "Part of a network of reactions for the thermal atomic layer deposition of Mo3Si on itself. The slab was cut from the crystal at rev-vdW-DF2's lattice (a = 4.891 Å), and is 6.7 Å thick, with its lowest 44% of atoms held and Si outermost. In rev-vdW-DF2 it had the lowest surface energy of 15 endings of 5 low-index faces that aren't polar, each in its smallest cell, at chemical potentials midway between those of the film's equilibria with its two neighbouring solids. In rev-vdW-DF2's tests of this slab with Cl, CO and an adatom, a finer k-mesh than the energies' moved an energy of adsorption by up to 0.008 eV (0.5%), a wider cell (where the site was the same) by 0.005 eV (0.3%), and more held layers by 0.05 eV (3.1%), where the percentages are of those energies' mean size.", "method": "Plane-wave PAW DFT in our DFT code. rev-vdW-DF2 made the structures and vibrations, from starts that learned potentials proposed, and r²SCAN+rVV10, optB88-vdW and RPBE are single points on those structures. optB88-vdW is close kin to rev-vdW-DF2, so their agreement shows little, and RPBE has no dispersion, so it binds large fragments too weakly. A star marks what is adsorbed. Each fragment is alone in its cell on a clean face, where a film that grows is crowded and rough. Energies are electronic, with no zero-point energy unless they say so. The slab is Mo48Si24, with its lowest 32 atoms held, in a cell of 1.35 nm² by 22.5 Å, with a dipole correction. Its k-mesh is 2×2 shifted for structures and 3×3 shifted for energies, which are extrapolated from a Gaussian smearing of 0.2 eV. Each energy had a search for lower electronic states. rev-vdW-DF2's also tested for a magnet, and the other methods have spin only where it found one. Wavenumbers are with the slab held still, so by the reduced mass the stretch of a bond to one of its atoms is too low, by up to about half where that atom is much the lighter. Reactants and products are each at their lowest found, and apart, from runs that aren't among those timed here. Atoms count as bonded within 1.22 times the sum of their covalent radii plus 0.1 Å, and hollows of different stacking aren't told apart.", "search": "The learned potential PET-MAD began 18 scans and 40 guesses with the bonds half made, and refined the lowest, which it also tried at 24 other places. Another learned potential climbed from 32 copies of the lowest tops. DFT tried 4 of the lowest paths, and a lower one may exist. Moves between sites and conformers are taken to be faster than the step. One calculator jumped between all these structures, which is the likely cause of any warning on its trajectory's energy.", "known_errors": ["Against 15 barriers of small molecules on Ru, Rh, Ir and NiAl, derived from measurements (three are those of functionals that match molecular beams, one of them RPBE), the mean absolute error was 0.41 eV (46% of the mean size) in rev-vdW-DF2, 0.50 (55%) in r²SCAN+rVV10, 0.35 (39%) in optB88-vdW and 0.16 (18%) in RPBE. On average rev-vdW-DF2 put the 7 from the gas 0.56 eV (77%) too low, the 5 splittings on the surface 0.29 eV (31%) too low and the 3 recombinations 0.28 eV (22%) too high. In rev-vdW-DF2, 29 differences between them of over 0.2 eV (0.87 on average) were 58% off, and 86% had the right sign. So rev-vdW-DF2 missed our pass mark (0.2 eV and 25%, with differences under 50% off and 85% right in sign). RPBE met it. Trends between faces are barely tested. No measured case had a halogen, a precursor or a large ligand, or was on Mo or a silicide.", "A random 162 steps were searched again on PET-MAD alone, about three times as hard and from another seed. In rev-vdW-DF2 its top was over 0.1 eV lower (about 14% of a typical barrier) in 24, and that much higher in 11. Only 10 of the lower ones were converged saddles that lead to the products, and those were at most 0.5 eV lower.", "As a test of the program alone, VASP made r²SCAN+rVV10 single points on the same structures for 1099 steps of smaller fragments without spin. Its barriers differed from our DFT code's by a mean 0.004 eV (0.6% of their mean size), and by at most 0.03."], "outcome": "The top is a saddle that was converged on DFT's forces, with a negative curvature along its mode. DFT relaxations from its two sides gave the structures before and after it. Those could stop at 0.05 eV/Å, so either may be a shelf and no true minimum.", "top_above_the_reactants_eV": {"rev-vdW-DF2": 0.45, "r²SCAN+rVV10": 0.54, "optB88-vdW": 0.44, "RPBE": 0.48, "range": "0.10 eV, 21% of their mean size (0.10 eV without RPBE)"}, "reaction_energy_eV": {"rev-vdW-DF2": 0.06, "r²SCAN+rVV10": 0.03, "optB88-vdW": 0.1, "RPBE": 0.01, "range": "0.09 eV, of values near zero (0.07 eV without RPBE)", "signs": "too near zero to tell"}, "rates": {"about": "By transition-state theory, at kT/h over the highest in free energy of the top and the two sides, with no tunnelling, diffusion or count of equivalent paths. Where two fragments meet, a constant is per site, and is to be multiplied by both coverages. The adsorbate's atoms vibrate harmonically on a rigid slab, with imaginary modes and those under 50 cm⁻¹ raised to that, which understates the entropy of what is loosely bound.", "°C": [200, 300, 400], "forward": {"rev-vdW-DF2_zero_point_change_to_the_top_eV": -0.02, "rev-vdW-DF2_prefactor_over_the_top_at_300_°C_per_s": "4.5e+12", "log10_rate_constant_per_s": {"rev-vdW-DF2": [8.0, 8.9, 9.4], "r²SCAN+rVV10": [7.0, 8.0, 8.7], "optB88-vdW": [8.1, 8.9, 9.5], "RPBE": [7.7, 8.6, 9.2], "range": [1.1, 0.9, 0.8], "range_without_RPBE": [1.1, 0.9, 0.8]}}, "backward": {"rev-vdW-DF2_zero_point_change_to_the_top_eV": -0.01, "rev-vdW-DF2_prefactor_over_the_top_at_300_°C_per_s": "4.6e+12", "log10_rate_constant_per_s": {"rev-vdW-DF2": [8.6, 9.3, 9.8], "r²SCAN+rVV10": [7.3, 8.3, 8.9], "optB88-vdW": [9.1, 9.7, 10.2], "RPBE": [7.8, 8.6, 9.2], "range": [1.8, 1.4, 1.3], "range_without_RPBE": [1.8, 1.4, 1.3]}}}, "in_rev-vdW-DF2": {"apart": {"SiBrCl*": "Si to 1 Mo and 1 Si; Br to 1 Mo", "Cl*": "Cl to 1 Mo and 1 Si", "SiBr*": "Si to 2 Mo and 2 Si"}, "along_the_path": {"before": {"eV_against_the_top_on_the_structures_mesh": -0.36, "parting_Cl1–Si2_Å": 2.21, "bonded": "Cl to 1 Mo; Si to 2 Mo and 1 Si"}, "top": {"eV_against_the_top_on_the_structures_mesh": 0.0, "parting_Cl1–Si2_Å": 2.92, "bonded": "Cl to 1 Mo; Si to 2 Mo and 1 Si"}, "after": {"eV_against_the_top_on_the_structures_mesh": -0.35, "parting_Cl1–Si2_Å": 4.01, "bonded": "Cl to 1 Mo; Si to 2 Mo and 2 Si"}}, "at_the_top": {"bonds_to_the_slab_Å": {"Cl1–Mo(s)": [2.49], "Si2–Si(s)": [2.36], "Si2–Mo(s)": [2.4, 3.02]}, "own_bonds_Å": {"Si2–Br3": 2.22}, "bader_charge_e": -0.56, "bader_charges_e": {"Cl1": -0.58, "Si2": 0.64, "Br3": -0.61}, "work_function_eV": {"clean": 4.7, "with_it": 5.0}, "d_band_centre_of_the_bonded_atoms_when_clean_eV": -0.28, "largest_move_of_a_slab_atom_Å": 0.18, "wavenumbers_cm-1": "149i 31 37 84 91 138 230 241 497", "structure_Å": "Cl1 0.00 0.00 2.03; Si2 1.58 -2.40 1.49; Br3 2.28 -2.77 3.57; Mo(s) -0.23 0.10 -0.45; Mo(s) 0.49 -3.05 -0.55; Mo(s) 3.72 -2.77 -0.60; Si(s) 2.24 -0.71 -0.02"}}, "run_times": ["a search for a fragment's poses with the learned potential PET-MAD (75 atoms): 368 s on 16 vCPUs (AMD EPYC).", "a search for a step's saddles with the learned potential PET-MAD (75 atoms): 699 s on 16 vCPUs (AMD EPYC).", "rev-vdW-DF2 search for a saddle and its ends in our DFT code, with the learned potential PET-MAD choosing the steps, 2 runs (75 atoms): 333 to 1,837 s each on 16 vCPUs (AMD EPYC).", "rev-vdW-DF2 relaxation of a slab in our DFT code (72 atoms): 31 s on 16 vCPUs (AMD EPYC).", "rev-vdW-DF2 single point on a slab in our DFT code, with a search for lower electronic states, 3 runs (72 to 75 atoms): 19 to 342 s each on 16 vCPUs (AMD EPYC).", "r²SCAN+rVV10 single point on a slab in our DFT code, with a search for lower electronic states, 2 runs (72 to 75 atoms): 95 to 188 s each on 16 vCPUs (AMD EPYC).", "optB88-vdW single point on a slab in our DFT code, with a search for lower electronic states, 2 runs (72 to 75 atoms): 30 to 67 s each on 16 vCPUs (AMD EPYC).", "RPBE single point on a slab in our DFT code, with a search for lower electronic states, 2 runs (72 to 75 atoms): 39 to 44 s each on 16 vCPUs (AMD EPYC).", "searches for saddles and their ends with a learned potential, and not DFT (75 atoms): 13 s on one shared H100.", "rev-vdW-DF2 force constants of an adsorbate by finite differences in our DFT code (75 atoms): 264 s on 16 vCPUs (AMD EPYC)."]}